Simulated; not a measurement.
{"formula": "Cs4CdCl6", "space_group": "R-3c", "property": "Bader charges", "method": {"name": "r²SCAN+rVV10, with Bader's analysis of the density", "program": "our DFT code", "known_error": "In our tests on over 100 crystals, our DFT code's and VASP's mean charges of an element differed by 0.01 e in the median, and by about 0.3 e at most, in perchlorates, where our DFT code's match a calculation with all the electrons."}, "notes": ["A Bader charge is not an oxidation state: in a salt it's usually smaller, and in an alloy it also counts how the atoms share the space.", "Our own script averages the atoms' charges, and gives any maximum of the density on a bond between two like atoms of a non-metal or metalloid to those atoms.", "The remaining notes are on the crystal's structure and ground state.", "The gap of a halide in r²SCAN+rVV10 is typically 25 to 35% too narrow, by our tests."], "values": {"mean_charges_e": {"Cs": 0.86, "Cd": 1.2, "Cl": -0.77}, "mean_basin_volumes_Å3": {"Cs": 37.7, "Cd": 16.0, "Cl": 33.7}}, "structure": {"cell": {"a": 12.767, "c": 16.403}, "sites": [["Cs", "6a", 0, 0, 0.25], ["Cs", "18e", 0.3668, 0, 0.25], ["Cd", "6b", 0, 0, 0], ["Cl", "36f", 0.0217, 0.1807, 0.4061]], "relaxed_in": "r²SCAN+rVV10", "starting_structure": "a calculated one from the Alexandria database"}, "ground_state": {"method": "r²SCAN+rVV10", "program": "our DFT code", "energy_above_hull_meV_per_atom": 6, "magnetic_order": "none"}, "notes_on_the_results": {"notes": ["The basins leave out 4% of the cell, where the density is under 0.001 electrons per bohr³."]}, "run_times": {"this_property": ["Our DFT code, r²SCAN+rVV10 single point with Bader charges (22 atoms, 54 k-points): 19 s on 16 vCPUs (Intel Xeon)."]}}